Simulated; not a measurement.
{"formula": "Ta2GaSb3", "space_group": "P-4m2", "property": "plasma frequency and Fermi velocity", "method": {"name": "r²SCAN", "program": "The DFT code and BoltzTraP2 26.3.1", "known_error": "In our tests on 28 metals, its plasma frequencies missed the measured ones by 13% in the median and were mostly too high, most of all in the magnets Fe and FeSn, at 1.7 and 2.6 times the measured."}, "notes": ["BoltzTraP2 interpolated the bands from 2592 irreducible k-points. The sums over the Fermi surface are at 300 K, without spin–orbit coupling. The plasma frequency is Drude's, unscreened. All electrons are taken to have one mean free path λ, which isn't calculated. Correlations that make electrons heavier are left out."], "values": {"plasma_frequency_eV": 2.01, "rms_fermi_velocity_1e5_m_per_s": 3.2, "resistivity_times_mean_free_path_1e-16_ohm_m2": 44.2, "lowest_plasma_frequency_eV": 1.75, "highest_plasma_frequency_eV": 2.13, "resistivity_times_mean_free_path_along_best_axis_1e-16_ohm_m2": 37.8, "resistivity_times_mean_free_path_along_worst_axis_1e-16_ohm_m2": 66.8}, "structure": {"cell": {"a": 3.84, "c": 8.289}, "sites": [["Ta", "2g", 0, 0.5, 0.2553], ["Ga", "1a", 0, 0, 0], ["Sb", "1b", 0.5, 0.5, 0], ["Sb", "2g", 0, 0.5, 0.6122]], "relaxed_in": "r²SCAN", "starting_structure": "a calculated one from the Alexandria database"}, "ground_state": {"method": "r²SCAN", "program": "dft", "energy_above_hull_meV_per_atom": 91, "magnetic_order": "none"}, "notes_on_the_results": {"notes": ["The plasma frequency is 2.13 eV in the ab plane and 1.75 along c, with a root mean square of 2.01. On their own k-mesh, these sums have 0.31 states per eV and atom at the Fermi level.", "The resistivity times λ is 37.8 × 10⁻¹⁶ Ω m² in the ab plane and 66.8 along c, with a harmonic mean of 44.2."]}, "run_times": {"this_property": ["r²SCAN single point with band energies, 2 runs (6 atoms, 384 k-points): 16 s (bands at 72 k-points) and 21 s (bands at 165 k-points) on 4 vCPUs (Intel Xeon).", "r²SCAN single point with band energies, 7 runs (6 atoms, 384 k-points): from 5 s (bands at 320 k-points) to 29 s (bands at 2,592 k-points) on 16 vCPUs, summing to 92 s.", "BoltzTraP2, band interpolation and Boltzmann transport, 5 runs (6 atoms): from 3 s (4 bands, 72 irreducible k-points) to 58 s (5 bands, 2,592 irreducible k-points) on 4 vCPUs (AMD EPYC), summing to 78 s.", "Together these used 32 vCPU-minutes."]}}